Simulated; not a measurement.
{"formula": "SmMgIn", "space_group": "P-62m", "property": "phonon spectrum", "method": {"name": "harmonic phonons by finite displacements in r²SCAN", "program": "Our DFT code for the forces and phonopy 4.13 for the interpolation, with our own scripts for the force constants and sums", "known_error": "In our tests on crystals that r²SCAN makes metals without moments, the entropy at 298 K was typically 2% from the measured one and at worst 13% too low (13 crystals), the highest optical frequency at Γ, without any longitudinal shift, typically 4% and at worst 14% (14), and the zone's boundary wasn't tested."}, "notes": ["The force constants are from frozen waves at 6 distinct wavevectors, on a superlattice that is at least 15 Å across.", "The electrons are smeared by 0.15 eV, which weakens any anomaly that comes from the Fermi surface.", "The sums over the modes are given whether or not the crystal survives to each temperature, and leave out anharmonicity, thermal expansion and the electrons' part.", "The sums also lack the part of the 4f electrons that are held in the core.", "The k-points can move a metal's low modes far: in our tests a denser mesh raised one by half in one metal, and made a large imaginary one real in another.", "An instability that the Fermi surface causes between the calculated wavevectors could be missed, as could a weak one to a uniform strain.", "The Debye temperature is that of a Debye spectrum with the same mean frequency, and can lie far from the usual one, which rests on the sound waves.", "The dispersion's lines are in the reciprocal axes of the conventional cell, and run from Γ up to the wave that doubles the primitive cell. A point with * is interpolated, which is least sure for the lowest branches, and can make a real mode imaginary.", "Our tests of these vibrations against measurement had no crystal with a partly filled 4f shell in the core.", "The remaining notes are on the crystal's structure and ground state.", "Sm is calculated as trivalent, with its 4f electrons held in the core, so their moment and levels are left out. Its PAW file is pslibrary's, regenerated with an added f projector that was set by agreement with VASP."], "caution": "The crystal's structure or ground state is in some doubt; see the notes after the results.", "values": {"has_imaginary_modes": false, "highest_frequency_cm-1": 270, "optical_frequencies_at_gamma_cm-1": [75, 82, 82, 91, 91, 92, 104, 104, 109, 109, 109, 110, 121, 121, 127, 179, 194, 194, 200, 200, 218, 234, 234, 262], "frequencies_at_zone_boundary_cm-1": {"M": [43, 57, 61, 69, 69, 79, 81, 89, 93, 100, 102, 108, 110, 113, 115, 119, 122, 122, 190, 194, 194, 196, 196, 218, 231, 232, 269], "L": [44, 62, 73, 79, 81, 81, 83, 85, 89, 94, 97, 107, 107, 109, 116, 126, 128, 133, 189, 197, 202, 204, 206, 217, 227, 228, 269], "A": [73, 73, 79, 79, 81, 82, 86, 86, 94, 94, 96, 96, 107, 115, 118, 118, 122, 134, 180, 200, 200, 209, 209, 212, 232, 232, 266]}, "dispersion_cm-1": {"(ζ, 0, 0)": {"ζ = 0": [0, 0, 0, 75, 82, 82, 91, 91, 92, 104, 104, 109, 109, 109, 110, 121, 121, 127, 179, 195, 195, 200, 200, 218, 234, 234, 262], "ζ = 1/4*": [29, 36, 47, 66, 77, 83, 85, 90, 92, 102, 106, 107, 109, 112, 114, 118, 121, 125, 184, 194, 194, 198, 198, 218, 232, 233, 266], "ζ = 1/2": [43, 57, 61, 69, 69, 79, 81, 89, 93, 100, 102, 108, 110, 113, 115, 119, 122, 122, 190, 194, 194, 196, 196, 218, 231, 232, 269]}, "(ζ, ζ, 0)": {"ζ = 0": [0, 0, 0, 75, 82, 82, 91, 91, 92, 104, 104, 109, 109, 109, 110, 121, 121, 127, 179, 195, 195, 200, 200, 218, 234, 234, 262], "ζ = 1/3*": [52, 52, 59, 68, 68, 81, 90, 90, 90, 96, 102, 102, 110, 115, 119, 119, 120, 120, 192, 194, 194, 195, 195, 218, 231, 231, 270], "ζ = 1/2": [43, 57, 61, 69, 69, 79, 81, 89, 93, 100, 102, 108, 110, 113, 115, 119, 122, 122, 190, 194, 194, 196, 196, 218, 231, 232, 269]}, "(0, 0, ζ)": {"ζ = 0": [0, 0, 0, 75, 82, 82, 91, 91, 92, 104, 104, 109, 109, 109, 110, 121, 121, 127, 179, 195, 195, 200, 200, 218, 234, 234, 262], "ζ = 1/4": [50, 50, 65, 82, 83, 83, 85, 85, 92, 99, 99, 104, 109, 109, 117, 117, 126, 133, 180, 199, 199, 203, 203, 215, 233, 233, 263], "ζ = 1/2": [73, 73, 79, 79, 81, 82, 86, 86, 94, 94, 96, 96, 107, 115, 118, 118, 122, 134, 180, 200, 200, 209, 209, 212, 232, 232, 266]}}, "density_of_states": {"bin_width_cm-1": 20, "percent_of_modes": [0, 1, 6, 13, 17, 22, 9, 0, 0, 13, 9, 7, 0, 4]}, "mean_frequency_cm-1": 133, "mean_frequency_by_element_cm-1": {"Sm": 90, "Mg": 204, "In": 106}, "debye_temperature_of_the_mean_frequency_K": 256, "widest_gap_cm-1": 45, "branch_groups": [{"branches": 18, "range_cm-1": [0, 134], "kinetic_energy_percent": {"Sm": 49, "In": 47}}, {"branches": 6, "range_cm-1": [179, 218], "kinetic_energy_percent": {"Mg": 90}}, {"branches": 2, "range_cm-1": [227, 234], "kinetic_energy_percent": {"Mg": 94}}, {"branches": 1, "range_cm-1": [262, 270], "kinetic_energy_percent": {"Mg": 96}}], "zero_point_energy_meV_per_atom": 24.8, "vibrational_free_energy_meV_per_atom": {"50 K": 24, "100 K": 19, "200 K": -5, "298 K": -41, "600 K": -193, "1000 K": -455}, "vibrational_entropy_J_per_K_mol_atoms": {"50 K": 5.4, "100 K": 15.4, "200 K": 29.8, "298 K": 39.2, "600 K": 56.3, "1000 K": 68.9}, "isochoric_heat_capacity_J_per_K_mol_atoms": {"50 K": 10.2, "100 K": 18.3, "200 K": 22.8, "298 K": 23.9, "600 K": 24.7, "1000 K": 24.9}, "isochoric_specific_heat_at_298_K_J_per_g_K": 0.248, "mean_on_site_force_constant_N_per_m": {"Sm": 78, "Mg": 62, "In": 86}, "rms_displacement_along_one_axis_at_298_K_Å": {"Sm": 0.092, "Mg": 0.104, "In": 0.092}, "rms_displacement_along_one_axis_at_0_K_Å": {"Sm": 0.037, "Mg": 0.061, "In": 0.04}, "rms_displacement_by_axis_at_298_K_Å": {"Sm": {"c": 0.087, "perpendicular to c": 0.094}, "Mg": {"c": 0.108, "perpendicular to c": 0.102}, "In": {"c": 0.085, "perpendicular to c": 0.095}}}, "structure": {"cell": {"a": 7.62, "c": 4.721}, "sites": [["Sm", "3f", 0.4319, 0, 0], ["Mg", "3g", 0.7588, 0, 0.5], ["In", "1a", 0, 0, 0], ["In", "2d", "1/3", "2/3", 0.5]], "relaxed_in": "r²SCAN", "starting_structure": "a measured one from the Crystallography Open Database"}, "ground_state": {"method": "r²SCAN", "program": "our DFT code", "energy_above_hull_meV_per_atom": 0, "magnetic_order_without_4f_moments": "none"}, "notes_on_the_results": {"notes": ["The zone's boundary is listed only where a wave doubles the cell. The softest mode there has 65% of its kinetic energy on Sm and 32% on In, and moves the atoms mostly perpendicular to c. Sm moves furthest.", "The remaining notes are on the crystal's structure and ground state.", "Learned potentials relaxed some other structures of this formula and put them higher, and DFT didn't calculate them, so one may still be lower."]}, "run_times": {"this_property": ["Our DFT code, r²SCAN single point (9 atoms, 576 k-points): 98 s on 4 vCPUs (Intel Xeon).", "Our DFT code, r²SCAN single point, 39 runs: from 45 s (9 atoms, 576 k-points) to 9.5 min (36 atoms, 144 k-points) on 16 vCPUs, summing to 2.2 h.", "phonopy, phonon spectrum and thermal properties from given force constants (9 atoms): 2 s on 4 vCPUs (AMD EPYC).", "phonopy, phonon density of states from given force constants (9 atoms): 2 s on 4 vCPUs (AMD EPYC).", "phonopy, phonon dispersion from given force constants (9 atoms): 2 s on 4 vCPUs (AMD EPYC).", "Together these used 35 vCPU-hours."]}}